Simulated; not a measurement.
{"formula": "Cr5Al", "space_group": "Cmmm", "property": "electric field gradients and quadrupole couplings", "method": {"name": "r²SCAN", "program": "dft", "known_error": "In our tests on 74 crystals, none a known magnet or with a U, 83 quadrupole couplings lay typically 10% from the measured ones, but small ones can be far off, and in four salts with nearly degenerate d orbitals Fe's Mössbauer splittings were mostly 1.6 to 3 times too large."}, "notes": ["The gradients are for atoms at rest. Vzz is the tensor's principal value of largest size. A coupling is the size of eQVzz/h, for the isotope's tabulated quadrupole moment Q (Stone, IAEA, INDC(NDS)-0833, 2021). A site's number counts its element's sites in the structure's order.", "The gradients are those of the magnetic state, whose order, uneven filling of the orbitals or slight distortion can give a site a gradient or an asymmetry that the structure's symmetry forbids. Where it makes a site's atoms differ, the largest is given. An NQR line leaves out the hyperfine field of that order, which would split it.", "The remaining notes are on the crystal's structure and ground state.", "r²SCAN puts the magnetic metals Cr, Fe and Co too low in energy beside many of their compounds, so one that has been made can seem unstable, most of all where that element is among its competing phases.", "r²SCAN can give a metal moments that are too large, or that the real one lacks, and can choose the wrong order.", "r²SCAN's large moments on Cr made several metals' volumes over 5% too large in our tests."], "caution": "Some of these results are doubtful; see the notes after them.", "structure": {"cell": {"a": 4.22, "b": 12.638, "c": 2.994}, "sites": [["Cr", "2a", 0, 0, 0], ["Cr", "4i", 0, 0.3295, 0], ["Cr", "4j", 0, 0.1643, 0.5], ["Al", "2c", 0.5, 0, 0.5]], "relaxed_in": "r²SCAN", "starting_structure": "a calculated one from the Alexandria database"}, "values": {"sites": {"Cr1": {"Vzz_1e21_V_per_m2": 1.45, "asymmetry": 0.47, "isotope": "53Cr", "quadrupole_coupling_size_MHz": 5.26, "highest_NQR_line_MHz": 2.73}, "Cr2": {"Vzz_1e21_V_per_m2": -1.0, "asymmetry": 0.45, "isotope": "53Cr", "quadrupole_coupling_size_MHz": 3.64, "highest_NQR_line_MHz": 1.88}, "Cr3": {"Vzz_1e21_V_per_m2": -0.16, "asymmetry": 0.17, "isotope": "53Cr", "quadrupole_coupling_size_MHz": 0.578, "highest_NQR_line_MHz": 0.29}, "Al": {"Vzz_1e21_V_per_m2": 0.47, "asymmetry": 0.92, "Vzz_axis": "along c", "isotope": "27Al", "quadrupole_coupling_size_MHz": 1.68, "highest_NQR_line_MHz": 0.45}}}, "ground_state": {"method": "r²SCAN", "program": "dft", "energy_above_hull_meV_per_atom": 19, "magnetic_order": "ferrimagnetic"}, "notes_on_the_results": {"notes": ["By Löwdin's projections, Al's p orbital along the axis of Vzz holds 0.79 electrons, and the two across it 0.93 each on average. These counts move charge from anions to cations, so they compare only between sites with like neighbours, and to about 0.03 electron. In our tests an imbalance of under 0.2 electron followed the gradient poorly.", "At Cr1, Cr2 and Cr3, a coarser mesh of k-points may change the gradient by up to a quarter, or by 0.04 × 10²¹ V/m² where it is small.", "Where the asymmetry is near 1, Vzz's sign and axis say little."]}, "run_times": {"this_property": ["r²SCAN single point with electric field gradients, 2 runs (6 atoms, spin-polarised): 54 s (2,304 k-points) and 91 s (5,100 k-points) on 16 vCPUs (Intel Xeon).", "r²SCAN single point (6 atoms, 1,080 k-points, spin-polarised): 42 s on 4 vCPUs (AMD EPYC).", "Together these used 41 vCPU-minutes."]}}